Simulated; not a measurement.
{"step": "RuO(OH)* → RuO2* + H*", "face": "CsCl-type RuSi(110)", "about": "Part of a network of reactions for the thermal atomic layer deposition of RuSi on itself. The slab was cut from the crystal at rev-vdW-DF2's lattice (a = 2.931 Å), and is 6.3 Å thick, with its lowest 50% of atoms held and Ru and Si outermost. In rev-vdW-DF2 it had the lowest surface energy of 8 endings of 5 low-index faces that aren't polar, each in its smallest cell, at chemical potentials midway between those of the film's equilibria with its two neighbouring solids. In rev-vdW-DF2's tests of this slab with Cl, CO and an adatom, a finer k-mesh than the energies' moved an energy of adsorption by up to 0.03 eV (1.5%), a wider cell (where the site was the same) by 0.02 eV (1.1%), and more held layers by 0.04 eV (2.2%), where the percentages are of those energies' mean size. The film is taken to be this form of the crystal, though it may grow in another, or be amorphous.", "method": "Plane-wave PAW DFT in our DFT code. rev-vdW-DF2 made the structures and vibrations, from starts that learned potentials proposed, and r²SCAN+rVV10, optB88-vdW and RPBE are single points on those structures. optB88-vdW is close kin to rev-vdW-DF2, so their agreement shows little, and RPBE has no dispersion, so it binds large fragments too weakly. A star marks what is adsorbed. Each fragment is alone in its cell on a clean face, where a film that grows is crowded and rough. Energies are electronic, with no zero-point energy unless they say so. The slab is Ru32Si32, with its lowest 32 atoms held, in a cell of 0.97 nm² by 22.5 Å, with a dipole correction. Its k-mesh is 2×2 shifted for structures and 3×3 for energies, which are extrapolated from a Gaussian smearing of 0.2 eV. Each energy had a search for lower electronic states. rev-vdW-DF2's also tested for a magnet, and the other methods have spin only where it found one. Wavenumbers are with the slab held still, so by the reduced mass the stretch of a bond to one of its atoms is too low, by up to about half where that atom is much the lighter. Reactants and products are each at their lowest found, and apart, from runs that aren't among those timed here. Atoms count as bonded within 1.22 times the sum of their covalent radii plus 0.1 Å, and hollows of different stacking aren't told apart.", "search": "The learned potential PET-MAD began 18 scans and 40 guesses with the bonds half made, and refined the lowest, which it also tried at 24 other places. Another learned potential climbed from 32 copies of the lowest tops. DFT tried 1 of the lowest paths, and a lower one may exist. Moves between sites and conformers are taken to be faster than the step. One calculator jumped between all these structures, which is the likely cause of any warning on its trajectory's energy.", "known_errors": ["Against 15 barriers of small molecules on Ru, Rh, Ir and NiAl, derived from measurements (three are those of functionals that match molecular beams, one of them RPBE), the mean absolute error was 0.41 eV (46% of the mean size) in rev-vdW-DF2, 0.50 (55%) in r²SCAN+rVV10, 0.35 (39%) in optB88-vdW and 0.16 (18%) in RPBE. On average rev-vdW-DF2 put the 7 from the gas 0.56 eV (77%) too low, the 5 splittings on the surface 0.29 eV (31%) too low and the 3 recombinations 0.28 eV (22%) too high. In rev-vdW-DF2, 29 differences between them of over 0.2 eV (0.87 on average) were 58% off, and 86% had the right sign. So rev-vdW-DF2 missed our pass mark (0.2 eV and 25%, with differences under 50% off and 85% right in sign). RPBE met it. Trends between faces are barely tested. No measured case had a halogen, a precursor or a large ligand, or was on Mo or a silicide.", "In all 26 whole reactions that were checked against tabulated enthalpies (of metal halides, carbonyls and RuO₄), all four methods put the way from the gaseous precursor to the film too far uphill, by a mean 1.6 to 1.9 eV a molecule (47% to 57% of the mean size). Their spread doesn't show this error, and how it's shared among the steps is unknown.", "A random 162 steps were searched again on PET-MAD alone, about three times as hard and from another seed. In rev-vdW-DF2 its top was over 0.1 eV lower (about 14% of a typical barrier) in 24, and that much higher in 11. Only 10 of the lower ones were converged saddles that lead to the products, and those were at most 0.5 eV lower.", "As a test of the program alone, VASP made r²SCAN+rVV10 single points on the same structures for 1099 steps of smaller fragments without spin. Its barriers differed from our DFT code's by a mean 0.004 eV (0.6% of their mean size), and by at most 0.03."], "outcome": "The top is a saddle that was converged on DFT's forces, with a negative curvature along its mode. DFT relaxations from its two sides gave the structures before and after it. Those could stop at 0.05 eV/Å, so either may be a shelf and no true minimum.", "top_above_the_reactants_eV": {"rev-vdW-DF2": 1.05, "r²SCAN+rVV10": 1.37, "optB88-vdW": 1.11, "RPBE": 1.15, "range": "0.32 eV, 27% of their mean size (0.32 eV without RPBE)"}, "reaction_energy_eV": {"rev-vdW-DF2": -0.32, "r²SCAN+rVV10": -0.05, "optB88-vdW": -0.8, "RPBE": -0.13, "range": "0.75 eV, 231% of their mean size (0.75 eV without RPBE)", "signs": "agree"}, "rates": {"about": "By transition-state theory, at kT/h over the highest in free energy of the top and the two sides, with no tunnelling, diffusion or count of equivalent paths. Where two fragments meet, a constant is per site, and is to be multiplied by both coverages. The adsorbate's atoms vibrate harmonically on a rigid slab, with imaginary modes and those under 50 cm⁻¹ raised to that, which understates the entropy of what is loosely bound.", "°C": [200, 300, 400], "forward": {"rev-vdW-DF2_zero_point_change_to_the_top_eV": -0.19, "rev-vdW-DF2_prefactor_over_the_top_at_300_°C_per_s": "5.6e+12", "log10_rate_constant_per_s": {"rev-vdW-DF2": [3.5, 5.2, 6.4], "r²SCAN+rVV10": [0.2, 2.4, 4.0], "optB88-vdW": [2.9, 4.7, 5.9], "RPBE": [2.5, 4.4, 5.6], "range": [3.3, 2.8, 2.4], "range_without_RPBE": [3.3, 2.8, 2.4]}}, "backward": {"rev-vdW-DF2_zero_point_change_to_the_top_eV": -0.08, "rev-vdW-DF2_prefactor_over_the_top_at_300_°C_per_s": "1.1e+13", "log10_rate_constant_per_s": {"rev-vdW-DF2": [-0.7, 1.7, 3.4], "r²SCAN+rVV10": [-1.3, 1.3, 3.1], "optB88-vdW": [-6.6, -3.1, -0.7], "RPBE": [0.2, 2.5, 4.1], "range": [6.8, 5.6, 4.8], "range_without_RPBE": [5.9, 4.8, 4.1]}}}, "in_rev-vdW-DF2": {"apart": {"RuO(OH)*": "Ru to 2 Ru and 2 Si; O to 1 Ru (×2)", "RuO2*": "Ru to 2 Ru; O to 1 Si (×2)", "H*": "H to 1 Ru"}, "along_the_path": {"before": {"eV_against_the_top_on_the_structures_mesh": -1.03, "parting_O2–H3_Å": 0.97, "bonded": "Ru to 2 Ru and 2 Si; O to 1 Ru (×2)"}, "top": {"eV_against_the_top_on_the_structures_mesh": 0.0, "parting_O2–H3_Å": 1.45, "bonded": "Ru to 2 Ru and 2 Si; O to 1 Ru (×2); H to 1 Ru"}, "after": {"eV_against_the_top_on_the_structures_mesh": -0.58, "parting_O2–H3_Å": 2.95, "bonded": "Ru to 2 Ru and 2 Si; O to 1 Ru (×2); H to 1 Ru"}}, "at_the_top": {"bonds_to_the_slab_Å": {"Ru1–Si(s)": [2.34, 2.39], "Ru1–Ru(s)": [2.72, 2.78], "O2–Ru(s)": [2.19], "H3–Ru(s)": [1.82], "O4–Ru(s)": [2.07]}, "own_bonds_Å": {"Ru1–O2": 1.86, "Ru1–O4": 1.81}, "bader_charge_e": -1.08, "bader_charges_e": {"Ru1": 0.39, "O2": -0.82, "H3": 0.13, "O4": -0.78}, "work_function_eV": {"clean": 5.14, "with_it": 5.36}, "d_band_centre_of_the_bonded_atoms_when_clean_eV": -1.33, "largest_move_of_a_slab_atom_Å": 0.2, "wavenumbers_cm-1": "1152i 128 135 145 185 258 318 356 660 694 714 957", "structure_Å": "Ru1 0.00 0.00 1.64; O2 1.02 -1.51 1.99; H3 0.42 -2.69 1.41; O4 -1.48 0.98 2.00; Si(s) 1.00 1.28 -0.04; Si(s) -0.99 -1.37 -0.04; Ru(s) -1.76 1.21 -0.04; Ru(s) 1.77 -1.32 -0.06; Ru(s) 0.04 -3.63 -0.10"}}, "doubts": ["Some of these results are doubtful; see the notes after them."], "notes_on_the_results": {"doubts": ["RuO2* moves an atom of the slab by 1.56 Å, so it doesn't simply lie on the face as that was cut."]}, "run_times": ["a search for a fragment's poses with the learned potential PET-MAD (68 atoms): 511 s on 16 vCPUs (AMD EPYC).", "a search for a step's saddles with the learned potential PET-MAD (68 atoms): 378 s on 16 vCPUs (AMD EPYC).", "rev-vdW-DF2 search for a saddle and its ends in our DFT code, with the learned potential PET-MAD choosing the steps, 2 runs (68 atoms): 420 to 752 s each on 16 vCPUs (AMD EPYC).", "rev-vdW-DF2 relaxation of a slab in our DFT code (64 atoms): 22 s on 16 vCPUs (AMD EPYC).", "rev-vdW-DF2 single point on a slab in our DFT code, with a search for lower electronic states, 3 runs (64 to 68 atoms): 13 to 225 s each on 16 vCPUs (AMD EPYC).", "r²SCAN+rVV10 single point on a slab in our DFT code, with a search for lower electronic states, 2 runs (64 to 68 atoms): 57 to 137 s each on 16 vCPUs (AMD EPYC).", "optB88-vdW single point on a slab in our DFT code, with a search for lower electronic states, 2 runs (64 to 68 atoms): 25 to 59 s each on 16 vCPUs (AMD EPYC).", "RPBE single point on a slab in our DFT code, with a search for lower electronic states, 2 runs (64 to 68 atoms): 15 to 36 s each on 16 vCPUs (AMD EPYC).", "searches for saddles and their ends with a learned potential, and not DFT (68 atoms): 15 s on one shared H100.", "rev-vdW-DF2 force constants of an adsorbate by finite differences in our DFT code (68 atoms): 274 s on 16 vCPUs (AMD EPYC)."]}